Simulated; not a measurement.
{"formula": "MgFeF4", "space_group": "C2/c", "property": "magnetic ground state among collinear orders", "method": {"name": "r²SCAN+U (U = 2.5 eV on Fe)", "program": "dft", "known_error": "On oxides and halides with a U in our tests, it told rightly whether a magnet has a net moment or is an antiferromagnet in 158 of 184, missed measured ordered moments by 0.3 μB on average, and gave an order to 10 of 11 that really have none. Its competing phases and elements may have used any of our builds. Put on one zero, their energies agreed within 0.13 meV per atom in nine of ten, but about one magnetic run in fifty ended in another state."}, "notes": ["The moments are spins alone, and a site's is that within a sphere whose radius is about 0.4 of its atom's shortest bond.", "A label such as F1 counts that element's sites, in the structure's order.", "In our tests on five chlorides and bromides, the gap in r²SCAN with a U was up to 1.5 eV too narrow. We have tested no fluoride, whose gap may be several eV too narrow."], "caution": "Some of these results are doubtful; see the notes after them.", "values": {"magnetic_order": "antiferromagnetic", "kind_of_order_is_decided_in_this_method": false, "net_moment_μB_per_formula_unit": 0.0, "site_moments_μB": {"Fe": [3.48, -3.48], "F1": [0.05, -0.05]}, "list_of_orders": [{"order": "the ground state's order (spins opposed in none of the Fe–Fe pairs at 3.27 Å, all at 4.15 Å and all at 6.42 Å)", "energy_meV_per_magnetic_atom": -0.5}, {"order": "spins opposed in none of the Fe–Fe pairs at 3.27 Å, half at 4.15 Å and half at 6.42 Å", "energy_meV_per_magnetic_atom": -0.3}, {"order": "parallel spins", "energy_meV_per_magnetic_atom": 0}, {"order": "spins opposed in half of the Fe–Fe pairs at 3.27 Å, all at 4.15 Å and half at 6.42 Å", "energy_meV_per_magnetic_atom": 0.4}, {"order": "spins opposed in all of the Fe–Fe pairs at 3.27 Å, all at 4.15 Å and none at 6.42 Å", "energy_meV_per_magnetic_atom": 1.0}]}, "structure": {"cell": {"a": 6.861, "b": 10.843, "c": 4.915, "beta": 132.74}, "sites": [["Mg", "4e", 0, 0.0867, 0.25], ["Fe", "4e", 0, 0.654, 0.25], ["F", "8f", 0.1842, 0.2032, 0.1834], ["F", "8f", 0.2337, 0.0432, 0.7853]], "relaxed_in": "r²SCAN+U (U = 2.5 eV on Fe)", "starting_structure": "a calculated one from the Alexandria database"}, "ground_state": {"method": "r²SCAN+U", "program": "dft", "energy_above_hull_meV_per_atom": 53}, "notes_on_the_results": {"notes": ["By their coarse meshes of k-points, the list's energies can be several meV off.", "The magnetic order is undecided, since the lowest states are too close to rank with confidence. One of them has a net moment of 4.0 μB per formula unit, and the values are for another. Spins are parallel out to 3.27 Å, and opposed in all of the Fe–Fe pairs at 4.15 Å and in none at 4.92 Å. The spins form alternating (1 0 −1) layers, 2.5 Å apart.", "This is the lowest state found from 11 collinear starts. The list's distances and energies, per Fe, are from rougher runs with fewer k-points, on the structure relaxed from parallel spins. With the full k-points, and relaxed only where that promised a gain, this state lies 0.5 meV per Fe below parallel spins. Relaxing this order promised next to no gain, so its structure is the one to which the parallel start relaxed. The list leaves out further states, from +0.5 up.", "The electrons with a U may settle in several states, and this is the lowest that a search found in this cell."]}}